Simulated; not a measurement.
{"formula": "K2MoO2(P2O7)", "space_group": "C2/c", "property": "band gap", "method": {"name": "HSE06, without phonons or spin–orbit coupling, but for the values that name the coupling", "program": "dft"}, "notes": ["HSE06's band edges were sought on its k-mesh, at points where the ground state's bands lie at or near their edges, and where its own levels pointed to a narrower gap. So a place that symmetry doesn't fix is usually taken from those bands, and is only rough.", "Coordinates of k are in the reciprocal axes of the conventional cell."], "structure": {"cell": {"a": 13.75, "b": 8.017, "c": 15.513, "beta": 98.81}, "sites": [["K", "8f", 0.1431, 0.0838, 0.4755], ["K", "8f", 0.1458, 0.1634, 0.7381], ["Mo", "8f", 0.1155, 0.3546, 0.136], ["P", "8f", 0.0375, 0.3018, 0.9237], ["P", "8f", 0.1289, 0.4182, 0.3448], ["O", "8f", 0.0267, 0.1493, 0.8681], ["O", "8f", 0.0369, 0.3201, 0.3552], ["O", "8f", 0.0533, 0.4113, 0.5824], ["O", "8f", 0.0723, 0.2496, 0.0198], ["O", "8f", 0.1227, 0.4823, 0.2493], ["O", "8f", 0.1276, 0.4109, 0.8994], ["O", "8f", 0.148, 0.1719, 0.1884], ["O", "8f", 0.2229, 0.3327, 0.379], ["O", "8f", 0.2251, 0.4271, 0.1121]], "relaxed_in": "r²SCAN", "starting_structure": "a measured one from the Crystallography Open Database"}, "values": {"band_gap_eV": 4.53, "gap_type": "direct", "valence_top_at": "near k = (0.39, 0.11, −0.56)", "conduction_bottom_at": "near k = (0.39, 0.11, −0.56)", "least_direct_gap_eV": 4.53, "band_gap_with_spin_orbit_eV": 4.52}, "ground_state": {"method": "r²SCAN", "program": "dft", "energy_above_hull_meV_per_atom": 0, "band_gap_eV": 3.33, "magnetic_order": "none"}, "notes_on_the_results": {"notes": ["The valence bands are as high at a point near k = (0.2, 0.02, 0.44), to within 0.01 eV.", "The conduction bands are as low at the zone-boundary point k = (0.5, 0.5, −0.5), to within 0.01 eV.", "The gap with spin–orbit coupling is HSE06's, less the 0.01 eV that the coupling takes from the gap in r²SCAN on this structure."], "on_the_method": {"known_error": "In our tests on 35 oxides of early transition metals to which it gave over 4 eV, HSE06's gap was always wider than the measured one, mostly an edge of absorption, by 1.0 eV on average."}}, "run_times": {"this_property": ["HSE06 single point with band energies (56 atoms, 9 k-points, bands at 7 k-points): 62 s on 32 vCPUs (AMD EPYC).", "r²SCAN+SOC single point with band energies (56 atoms, 15 k-points, with a search for the band edges over many further k-points): 61 s on 16 vCPUs (AMD EPYC).", "Together these used 49 vCPU-minutes.", "Of these, the runs added for a study of the band edges with spin–orbit coupling (methods run: r²SCAN+SOC) used 16 vCPU-minutes.", "A calculation may also rest on runs that weren't added for it."]}}